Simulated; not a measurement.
{"formula": "CaLaMnCrO6", "space_group": "Pc", "property": "band gap and magnetic moments under pressure", "method": {"name": "r²SCAN+U (U = 1.7 eV on Mn and 1 eV on Cr), from cells of slightly less and more volume with the shape and atoms relaxed, at 0 K", "program": "dft", "known_error": "In our tests of r²SCAN on nine mostly stiff crystals without moments, the gap's dE/d ln V was on average 1.0 eV from the measured one and its dE/dP 7 meV per GPa, though a soft crystal's error per GPa can be many times that, and those tests say nothing of a magnet's slopes."}, "notes": ["The remaining notes are on the crystal's structure and ground state.", "In our tests on oxides, the gap in r²SCAN with a U missed measured ones by 0.5 eV on average, and was about as often too wide as too narrow.", "r²SCAN+U can choose the wrong magnetic order, or give one to a crystal that really has none."], "caution": "Some of these results are doubtful; see the notes after them.", "structure": {"cell": {"a": 5.394, "b": 5.393, "c": 9.325, "beta": 125.25}, "sites": [["Ca", "2a", 0, 0.2159, 0], ["La", "2a", 0.4893, 0.2708, 0.4999], ["Mn", "2a", 0.2432, 0.2505, 0.7503], ["Cr", "2a", 0.7423, 0.2512, 0.2494], ["O", "2a", 0.0563, 0.0229, 0.281], ["O", "2a", 0.4163, 0.4718, 0.2129], ["O", "2a", 0.4834, 0.0313, 0.7189], ["O", "2a", 0.5579, 0.2579, 0.9945], ["O", "2a", 0.9393, 0.2373, 0.505], ["O", "2a", 1.0018, 0.4616, 0.7867]], "relaxed_in": "r²SCAN+U (U = 1.7 eV on Mn and 1 eV on Cr)", "starting_structure": "a calculated one from the Alexandria database"}, "values": {"gap_slope_with_pressure_meV_per_GPa": 6.7, "gap_slope_with_log_volume_eV": -1.29, "least_direct_gap_slope_with_log_volume_eV": 0.47, "log_moment_slope_with_log_volume": 0.42, "hydrostatic_bulk_modulus_GPa": 191}, "ground_state": {"method": "r²SCAN+U", "program": "dft", "energy_above_hull_meV_per_atom": 0, "band_gap_eV": 1.26, "magnetic_order": "ferrimagnetic"}, "notes_on_the_results": {"notes": ["With 2% less and more volume (steps of 0.02 in ln V), and the shape and atoms relaxed, in the same magnetic order, the pressure changes by +4.00 and −3.66 GPa, which is a bulk modulus of 191 GPa. Each 1% of volume changes a by 0.29%, b by 0.37% and c by 0.32%, and the angles too.", "The r²SCAN+U gap changes by +26 meV when squeezed and by −26 meV when stretched, so dE/d ln V is −1.29 eV and dE/dP is 6.7 meV per GPa.", "The least direct gap changes by −10 meV when squeezed and by +8 meV when stretched, so its dE/d ln V is 0.47 eV and its dE/dP is −2.4 meV per GPa.", "The integral of the spin density's size, which is 0.61 μB per atom, changes by −0.83% when squeezed and by +0.86% when stretched, so d ln m/d ln V is 0.42.", "A slope of under 1 eV in the volume is within the method's error, so even its sign is unsure."]}, "run_times": {"this_property": ["r²SCAN+U relaxation in a fixed cell, 7 runs (20 atoms, 200 k-points, spin-polarised): from 71 s (2 steps) to 2.9 min (5 steps) on 16 vCPUs, summing to 12 min.", "r²SCAN+U single point with band energies, 3 runs (20 atoms, 200 k-points, spin-polarised): from 54 s (bands at 55 k-points) to 64 s (bands at 67 k-points) on 16 vCPUs (AMD EPYC), summing to 2.9 min.", "Together these used 4.1 vCPU-hours."]}}